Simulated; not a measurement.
{"formula": "WFe5Al4", "space_group": "P4/mmm", "property": "magnetocrystalline anisotropy and orbital moments", "method": {"name": "r²SCAN with spin–orbit coupling, in the projected form, by second variation, summed by tetrahedra", "program": "dft", "known_error": "On 20 ferromagnetic metals in our tests, given their measured structures and orders, it had the measured easy direction for 16 and the anisotropy constant within a factor of two for 10, but another order can reverse its sign. r²SCAN has no unique form for spins that can tilt. On 60 random magnets with small cells, in the DFT code but with smearing, older PAW data and coarser k-meshes, the spin–orbit part in its multicollinear form, which we trust less, differed from the projected form's by a median of 21%, and had the other sign for 6. In the projected form, second variation came within 10% of self-consistent runs for 56 of the 58 of those that had both."}, "notes": ["With so heavy an element, second variation can be a third off a self-consistent result.", "The anisotropy is for 0 K, and includes the dipolar energy. We haven't tested the orbital moments against measurements.", "The remaining notes are on the crystal's structure and ground state.", "r²SCAN puts the magnetic metals Cr, Fe and Co too low in energy beside many of their compounds, so one that has been made can seem unstable, most of all where that element is among its competing phases.", "r²SCAN can give a metal moments that are too large, or that the real one lacks, and can choose the wrong order."], "values": {"anisotropy_constant_MJ_per_m3": 2.3, "anisotropy_energy_meV_per_magnetic_atom": 0.36, "easy_axis": "c", "direction_is_clear_of_the_k_point_error": true, "orbital_moments_μB": {"spins along c": {"Fe1": 0.056, "Fe2": 0.103, "Fe3": 0.057}, "spins along a": {"Fe1": 0.054, "Fe2": 0.092, "Fe3": 0.055}}}, "structure": {"cell": {"a": 2.976, "c": 14.315}, "sites": [["W", "1a", 0, 0, 0], ["Fe", "1d", 0.5, 0.5, 0.5], ["Fe", "2h", 0.5, 0.5, 0.1062], ["Fe", "2h", 0.5, 0.5, 0.3063], ["Al", "2g", 0, 0, 0.2058], ["Al", "2g", 0, 0, 0.4022]], "relaxed_in": "r²SCAN", "starting_structure": "a calculated one from the Alexandria database"}, "ground_state": {"method": "r²SCAN", "program": "dft", "energy_above_hull_meV_per_atom": 83, "magnetic_order": "antiferromagnetic"}, "notes_on_the_results": {"notes": ["In the calculated order, spins are parallel out to 2.87 Å, and opposed in all of the Fe1–Fe1 pairs at 2.98 Å and in all of the Fe2–Fe2 pairs at 2.98 Å. An element's sites are numbered as they come in the structure. The real crystal's pattern can be another.", "Spin–orbit coupling is added to the collinear state by second variation. In r²SCAN the spin moments within atomic spheres are Fe1 ±2.19, Fe2 ±2.24, Fe3 ±2.16 μB.", "The easy axis is c. Spins at right angles to it, along a, cost 0.364 meV per magnetic atom more, so K = 2.30 MJ/m³, to within about 0.04 from the k-points and how they are summed.", "In meV per magnetic atom, the energy along a less that along c is made of +0.333 from spin–orbit coupling in second variation with smearing, +0.001 from removing the smearing and +0.030 from the dipolar fields between the atoms (without a sample's shape). Half the change in each element's spin–orbit energy is W +0.180, Fe +0.150, Al +0.003. That splits what two elements cause together equally between them, and would add up to the first part if second order were exact.", "Orbital moments are means over a site's atoms, projected on orthogonalised (Löwdin) atomic orbitals, in second variation, and positive where parallel to the atom's spin.", "The dipolar part is summed over the spin density of the run without spin–orbit coupling. It leaves out each atom's field on itself, taking an atom to be all the points that lie nearest to it. With touching spheres as the atoms, it would be +0.027 meV per magnetic atom, in place of +0.030.", "In its projected form, r²SCAN sees the spin density only along the direction that is being tested, so a tilt of the spins away from that direction has no exchange field.", "The finest k-mesh has 1,944 points. The directions' energies are summed on it by tetrahedra, which have no smearing but converge more slowly with the k-mesh. The density, the spin and orbital moments and the elements' shares have a Gaussian smearing of 0.1 eV. The PAW data and the cutoff, of 561 eV, are the defaults of the DFT code."]}, "run_times": {"this_property": ["r²SCAN single point (20 atoms, 243 k-points, spin-polarised): 72 s on 8 vCPUs (Intel Xeon).", "NumPy and SciPy, dipolar sum over the spin density: 20 s on 8 vCPUs (Intel Xeon).", "r²SCAN single point with force-theorem magnetic anisotropy, continued from the converged state (20 atoms, 243 k-points, 1,944-point k-mesh for the non-self-consistent bands, spin-polarised): 11 min on 8 vCPUs (Intel Xeon).", "Together these used 1.7 vCPU-hours."]}}